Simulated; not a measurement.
{"formula": "CsLiFeS2", "space_group": "Cmme", "property": "band gap", "method": {"name": "HSE06, without phonons or spin–orbit coupling", "program": "dft", "known_error": "In our tests on 44 magnetic insulators of 3d metals, HSE06 missed the measured gap, mostly an edge of absorption, by 0.7 eV on average, and was usually too wide."}, "notes": ["Whether the gap is direct is judged in the zone of the magnetic cell, which is twice as large as the crystal's primitive cell and folds its bands.", "HSE06 can open a false gap in a magnetic chalcogenide, pnictide or intermetallic compound of V, Cr, Fe, Co or Ni that is really a metal, or make a real gap far too wide: in one of our tests three times the measured one.", "The remaining notes are on the crystal's structure and ground state.", "r²SCAN can choose the wrong magnetic order, or give one to a crystal that really has none."], "structure": {"cell": {"a": 5.654, "b": 14.117, "c": 5.853}, "sites": [["Cs", "4g", 0, 0.25, 0.2461], ["Li", "4a", 0.25, 0, 0], ["Fe", "4b", 0.25, 0, 0.5], ["S", "8m", 0, 0.0907, 0.7343]], "relaxed_in": "r²SCAN", "starting_structure": "a calculated one from the Open Quantum Materials Database"}, "values": {"band_gap_eV": 2.14, "gap_type": "direct", "least_direct_gap_eV": 2.14}, "ground_state": {"method": "r²SCAN", "program": "dft", "energy_above_hull_meV_per_atom": 0, "band_gap_eV": 1.15, "magnetic_order": "antiferromagnetic"}, "run_times": {"this_property": ["HSE06 single point with band energies (20 atoms, 24 k-points, bands at 5 k-points, spin-polarised): 40 s on 16 vCPUs (AMD EPYC)."]}}